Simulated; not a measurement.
{"formula": "Y2Be2SiO7", "space_group": "P-42_1m", "property": "elastic stiffness", "method": {"name": "r²SCAN, from the stresses under strains of about 1% with the atoms relaxed, at 0 K", "program": "dft", "known_error": "In our tests of r²SCAN on semiconductors and insulators without moments, the bulk modulus was typically 6% from the measured one (167 crystals), and the shear modulus 4%, mostly too high (57)."}, "notes": ["The constants are the independent ones, in Voigt's notation, with x along a and y in the plane of a and b.", "The first three moduli are a polycrystal's, as Hill's means of Reuss's and Voigt's bounds, and they give the sound speeds and the Debye temperature. The hydrostatic bulk modulus is a single crystal's, in the limit of zero pressure. The minimum conductivity is Cahill's estimate of what vibrations alone would carry in the same solid fully disordered, at high temperature, and isn't the crystal's.", "An elastically stable crystal can still have unstable vibrations.", "The remaining notes are on the crystal's structure and ground state.", "The gap in r²SCAN is typically 20 to 30% too narrow, by our tests."], "values": {"bulk_modulus_GPa": 173, "shear_modulus_GPa": 96.9, "young_modulus_GPa": 245, "poisson_ratio": 0.26, "elastically_stable": true, "elastic_constants_GPa": {"C11": 320, "C12": 124, "C13": 92.9, "C33": 297, "C44": 83.0, "C66": 113}, "density_g_per_cm3": 4.42, "hydrostatic_bulk_modulus_GPa": 172, "bulk_modulus_bounds_GPa": [172, 173], "shear_modulus_bounds_GPa": [96.0, 97.8], "universal_anisotropy_index": 0.1, "bulk_over_shear_modulus": 1.78, "young_moduli_along_x_y_z_GPa": [260, 260, 259], "linear_compressibilities_along_x_y_z_per_TPa": [1.78, 1.78, 2.25], "longitudinal_sound_speed_km_per_s": 8.26, "transverse_sound_speed_km_per_s": 4.68, "mean_sound_speed_km_per_s": 5.2, "debye_temperature_K": 707, "minimum_lattice_thermal_conductivity_W_per_m_K": 2.0}, "measured": ["Measured: density 4280 kg/m³."], "structure": {"cell": {"a": 7.285, "c": 4.754}, "sites": [["Y", "4e", 0.1591, 0.6591, 0.4932], ["Be", "4e", 0.3631, 0.8631, 0.0407], ["Si", "2a", 0, 0, 0], ["O", "2c", 0, 0.5, 0.8186], ["O", "4e", 0.3584, 0.8584, 0.7087], ["O", "8f", 0.0814, 0.1626, 0.8007]], "relaxed_in": "r²SCAN", "starting_structure": "a measured one from the Crystallography Open Database"}, "ground_state": {"method": "r²SCAN", "program": "dft", "energy_above_hull_meV_per_atom": 0, "magnetic_order": "none"}, "run_times": {"this_property": ["r²SCAN relaxation in a fixed cell for the elastic constants, 5 runs (24 atoms, 72 k-points): from 14 s (3 steps) to 25 s (5 steps) on 16 vCPUs (AMD EPYC), summing to 95 s."]}}